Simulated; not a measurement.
{"formula": "Ba2Sc2Bi2P", "space_group": "I4/mmm", "property": "optical response and colour of a metal", "method": {"name": "r²SCAN+rVV10", "program": "dft", "known_error": "In our tests on 21 metals, its reflectance near 633 nm missed the measured one by 4 percentage points in the median, but by 19 to 28 in copper, TiN and AuAl₂, and in an earlier test by 38 in VN."}, "notes": ["The spectrum is that of independent particles, without local fields or spin–orbit coupling. The free electrons' damping isn't calculated, but taken as 0.1 eV. The transitions between bands are smeared by 0.1 eV, and their lifetimes, which would smooth peaks and dips, are left out.", "A reflectance is a flat surface's at normal incidence, and the colour is that of its mirror reflection in daylight. They and ε are means over polarisations. The film is free-standing and has that mean ε, and the sunlight is AM1.5G. The sphere is far smaller than the wavelength, and a value for a range is a mean over photon energy.", "The lowest plasmon is taken as the first energy at which ε₁ rises through zero with an ε₂ under 2, or under 5 if that zero is sharp. The strongest peak of energy loss can lie far higher. Over 8 eV ε₁ often grazes zero, so the plasmon can be many eV wide, and another zero could have counted. Its energy hasn't been tested against measurement."], "values": {"unscreened_plasma_energy_of_free_electrons_eV": 2.02, "least_unscreened_plasma_energy_over_polarisations_eV": 1.25, "polarisation_of_plasmon_and_onset": "across c", "lowest_plasmon_eV": 10.42, "interband_onset_eV": null, "reflectance_percent": {"450 nm": 41, "550 nm": 39, "633 nm": 39, "650 nm": 39}, "permittivity_at_633_nm": {"ε1": 10, "ε2": 11}, "interband_ε2": {"0.5 eV": 20, "0.75 eV": 7.2, "1 eV": 5.6, "1.25 eV": 8.7, "1.5 eV": 8.3, "2 eV": 12, "3 eV": 11, "5 eV": 7.0}, "colour_CIELAB": {"L*": 69, "a*": 1, "b*": -2, "C*": 2}, "sunlight_absorbed_by_an_opaque_piece_percent": 62, "daylight_through_a_10_nm_film_percent": 35, "width_of_hyperbolic_range_eV": 0.0, "absorption_of_a_small_sphere_in_water_um2_per_um3": {"400 to 700 nm": 13, "700 to 1350 nm": 4.9}, "mean_interband_ε2_from_800_to_2500_nm": 8.6}, "structure": {"cell": {"a": 5.004, "c": 17.861}, "sites": [["Ba", "4e", 0, 0, 0.1727], ["Sc", "4c", 0, 0.5, 0], ["Bi", "4e", 0, 0, 0.3819], ["P", "2a", 0, 0, 0]], "relaxed_in": "r²SCAN+rVV10", "starting_structure": "a calculated one from the Alexandria database"}, "ground_state": {"method": "r²SCAN+rVV10", "program": "dft", "energy_above_hull_meV_per_atom": 29, "magnetic_order": "none"}, "notes_on_the_results": {"notes": ["The free electrons' plasma energy is 2.02 eV (2.3 across c and 1.3 along c). The plasmon is given for light polarised across c, where the crystal conducts best. That polarisation's ε₁ first rises through zero at 0.76 eV, but with an ε₂ of 9.6 that is too damped to count as a plasmon. The lowest zero that is sharp, or has little loss, is the plasmon at 10.42 eV.", "Up to 8 eV, the mean ε₂ of the transitions between bands has a local peak of 13 at 2.8 eV. For light polarised across c, the ε₂ of the transitions between bands is already over 1 at 0.3 eV, the lowest energy that is looked at, so no onset is given. A clear window, in which it stays under 1 just above the plasmon, is looked for only where the plasmon lies under 5 eV.", "Between 0.5 and 5 eV, a small sphere of it in water absorbs with its most prominent peak at 0.72 eV, where its cross-section for each volume is 7.3 μm² per μm³ and ε is −1.7 + 10i for the polarisation that absorbs most. By 5 eV that cross-section has risen further, to 74. The sphere's plasmon needs ε₁ near −3.5 and a small ε₂.", "From 5.86 eV to 6.24 eV, ε₁ is negative for one polarisation and positive for another, and that is the widest of several such stretches. But to count as hyperbolic it has to be larger in size than ε₂ in both, and no such range is 0.05 eV wide. Within that stretch it comes nearest at 6.06 eV, where ε is −0.72 + 5.1i across c and 0.60 + 4.2i along c."]}, "run_times": {"this_property": ["r²SCAN+rVV10 single point with independent-particle optics (7 atoms, 288 k-points, 144-point k-mesh for the optics, 122 bands, k·p interpolation between the k-points): 52 s on 4 vCPUs (AMD EPYC)."]}}